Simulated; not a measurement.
{"formula": "PtP2", "space_group": "Pa-3", "property": "quasiparticle band gap", "method": {"name": "G₀W₀ from r²SCAN with the DFT code's correction for the incomplete basis, without phonons or spin–orbit coupling, but for the values that name the coupling", "program": "The DFT code, with the basis correction from", "known_error": "In our tests on 13 compounds of Ru, Pd, Os, Ir or Pt, G₀W₀ from r²SCAN with the basis correction and the self-energy's diagonal alone missed 8 measured band gaps by 0.1 eV on average (by 13% in the median) and by 0.3 at worst, and was too wide in 5 and too narrow in 3. It lay from 0.12 eV below to 0.54 eV above the 5 measured optical gaps, which excitons can lower, and differed from them by 10% in the median. Spin–orbit coupling was included in those tests."}, "notes": ["For the gap with spin–orbit coupling, each band edge is moved as the coupling moves it in r²SCAN.", "Coordinates of k are in the reciprocal axes of the conventional cell."], "caution": "The crystal's structure or ground state is in some doubt; see the notes after the results.", "structure": {"cell": {"a": 5.725}, "sites": [["Pt", "4a", 0, 0, 0], ["P", "8c", 0.39, 0.39, 0.39]], "relaxed_in": "r²SCAN", "starting_structure": "a measured one from the Crystallography Open Database"}, "values": {"band_gap_eV": 1.5, "gap_type": "indirect", "valence_top_at": "near k = (0.39, 0, 0.38)", "conduction_bottom_at": "R", "least_direct_gap_eV": 1.98, "least_direct_gap_at": "near k = (0.39, 0.01, 0.34)", "numerical_error_eV": 0.25, "quasiparticle_weight_at_valence_top": 0.79, "quasiparticle_weight_at_conduction_bottom": 0.78, "gap_between_the_same_states_in_r²SCAN_eV": 1.32, "gap_between_the_same_states_with_bare_exchange_eV": 5.7, "band_gap_with_spin_orbit_eV": 1.49, "least_direct_gap_with_spin_orbit_eV": 2.01}, "ground_state": {"method": "r²SCAN", "program": "dft", "energy_above_hull_meV_per_atom": 0, "band_gap_eV": 1.32, "band_gap_with_spin_orbit_eV": 1.32, "magnetic_order": "none"}, "notes_on_the_results": {"notes": ["On 54 k-points, with the screening and the empty bands cut off at 100 eV, G₀W₀'s gap is an unconverged 1.92 eV between the final edge states. Extrapolating the mesh, from 32 and 54 points, changes that by 0.00 eV. The DFT code's own correction for the incomplete basis, taken from two further runs on that finer mesh, one without it and one with it and with the program's own choice of bands and screening cutoff, changes it by −0.42 eV. An edge lies between the mesh's points, where the correction is interpolated. The numerical error is about ±0.25 eV, mostly from the basis. The basis's share of that error isn't measured for this crystal, but is taken as 40% of the correction, and at least 0.25 eV.", "The compact d levels of Pt converge very slowly with the basis in GW, so where they form a band edge, the gap rests on the DFT code's correction for that basis, and may be off by a few tenths of an eV. Its accuracy isn't established for Pt, where the error may be larger.", "Spin–orbit coupling changes r²SCAN's gap by under 0.02 eV.", "As is usual, this G₀W₀ takes only the self-energy's diagonal, and linearises the quasiparticle equation. The weights Z are from the runs without the basis correction.", "The DFT code gives the quasiparticle levels and their correction for the basis, and our own scripts extrapolate them in k-points and interpolate them onto a denser mesh of k-points.", "The remaining notes are on the crystal's structure and ground state.", "Learned potentials relaxed some other structures of this formula and put them higher, and DFT didn't calculate them, so one may still be lower."]}, "run_times": {"this_property": ["G₀W₀@r²SCAN quasiparticle energies with their ground state, 2 runs (12 atoms, 482 bands, 100 eV screening cutoff): 18 s (32 k-points) and 33 s (54 k-points) on 4 vCPUs (AMD EPYC).", "r²SCAN single point with band energies, 2 runs (12 atoms, 54 k-points): 4 s (bands at 2 k-points) and 5 s (bands at 8 k-points) on 4 vCPUs (AMD EPYC).", "G₀W₀@r²SCAN quasiparticle energies without the basis correction, with their ground state (12 atoms, 54 k-points, 482 bands, 100 eV screening cutoff): 45 s on 4 vCPUs (Intel Xeon).", "G₀W₀@r²SCAN quasiparticle energies with the basis correction, with their ground state (12 atoms, 54 k-points, 312 bands, 100 eV screening cutoff): 42 s on 4 vCPUs (Intel Xeon).", "r²SCAN+SOC single point with band energies (12 atoms, 54 k-points, with a search for the band edges over many further k-points): 23 s on 16 vCPUs (AMD EPYC).", "Together these used 16 vCPU-minutes."]}}